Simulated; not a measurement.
{"formula": "MnPd4Au3", "space_group": "I4/mmm", "property": "electric field gradients and quadrupole couplings", "method": {"name": "r²SCAN", "program": "dft", "known_error": "In our tests on 74 crystals, none a known magnet or with a U, 83 quadrupole couplings lay typically 10% from the measured ones, but small ones can be far off, and in four salts with nearly degenerate d orbitals Fe's Mössbauer splittings were mostly 1.6 to 3 times too large."}, "notes": ["Spin–orbit coupling is left out, which can move the gradients at and beside Au. In our tests it moved some heavy elements' by next to nothing, and Bi's in Bi₂Se₃ by over half.", "The gradients are those of the magnetic state, whose order, uneven filling of the orbitals or slight distortion can give a site a gradient or an asymmetry that the structure's symmetry forbids. An NQR line leaves out the hyperfine field of that order, which would split it.", "The remaining notes are on the crystal's structure and ground state.", "A non-collinear magnetic order, of which none was calculated, may be lower.", "r²SCAN can give a metal moments that are too large, or that the real one lacks, and can choose the wrong order."], "caution": "Some of these results are doubtful; see the notes after them.", "structure": {"cell": {"a": 4.048, "c": 15.467}, "sites": [["Mn", "2a", 0, 0, 0], ["Pd", "8g", 0, 0.5, 0.1213], ["Au", "2b", 0, 0, 0.5], ["Au", "4e", 0, 0, 0.2511]], "relaxed_in": "r²SCAN", "starting_structure": "a calculated one from the Alexandria database"}, "values": {"sites": null}, "ground_state": {"method": "r²SCAN", "program": "dft", "energy_above_hull_meV_per_atom": 6, "magnetic_order": "ferromagnetic", "kind_of_order_is_decided_in_this_method": false}, "notes_on_the_results": {"notes": ["The gradients are for atoms at rest. Vzz is the tensor's principal value of largest size, in 10²¹ V/m², and η its asymmetry. C_Q is the size of eQVzz/h, for ¹⁹⁷Au, which has spin 3/2 and Q = +547 mb (Stone, IAEA, INDC(NDS)-0833, 2021). A site's number counts its element's sites in the structure's order. None is given as a value, since a gradient at Au didn't settle.", "At Au1, Vzz = −7.96 along c and η = 0, so ¹⁹⁷Au has C_Q = 105 MHz and its NQR line at 52.6 MHz.", "The gradient at Au2 didn't settle, since its Vzz of about −0.14 changes by 0.08 on a coarser mesh of k-points.", "By Löwdin's projections, Au1's d orbitals hold 9.70 electrons, and dxy + dx²−y² − (dxz + dyz)/2 − dz² is −0.01, with z along the axis of Vzz. These counts move charge from anions to cations, so they compare only between sites with like neighbours, and to about 0.03 electron. A positive imbalance makes Vzz more positive, but uneven p orbitals, which aren't counted, often outweigh it.", "Vzz at other sites: Mn −0.37, Pd −2.29.", "At another element's site that isn't called unsure, a coarser mesh of k-points may change the gradient by up to a quarter, or by 0.04 × 10²¹ V/m² where it is small.", "The remaining notes are on the crystal's structure and ground state.", "The magnetic order is undecided, since the lowest states are too close to rank with confidence."]}, "run_times": {"this_property": ["r²SCAN single point with electric field gradients, 2 runs (8 atoms, spin-polarised, 800 eV cutoff): 66 s (1,728 k-points) and 1.9 min (3,087 k-points) on 16 vCPUs (AMD EPYC).", "r²SCAN single point (8 atoms, 800 k-points, spin-polarised): 94 s on 4 vCPUs (AMD EPYC).", "Together these used 55 vCPU-minutes."]}}